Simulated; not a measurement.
{"material": "amorphous Al₆₂B₂₀Si₁₁Ca₇ oxide", "nominal_atomic_percent": {"Al": 24.6, "B": 7.94, "Ca": 2.78, "O": 60.32, "Si": 4.37}, "how_its_cells_were_made": "The learned potential PET-MAD-S 1.6 cooled 6 melts of about 98 atoms (starting temperature 3500 to 4000 K) at 97 to 110 K/ps, with its pressure corrected to DFT's, to 45% of their starting temperature, and then to 300 K in a few ps. VASP, in r²SCAN+rVV10 without spin, then relaxed each glass's atoms and volume at 0 K. Springs kept the hot anions from pairing. So fast a quench leaves more disorder than a real glass has, and the composition may really crystallise or unmix.", "cell": "Number 4 of 6. One cell's values scatter about the glass's.", "atoms_in_the_cell": {"Al": 25, "B": 7, "Ca": 3, "O": 59, "Si": 4}, "structure": {"method": "A learned potential's quench, last relaxed in r²SCAN+rVV10 by our DFT code.", "cubic_cell_side_angstrom": 10.426, "positions_angstrom": {"Al": [[3.76, 7.62, 0.94], [6.42, 7.26, 2.3], [4.37, 9.54, 3.6], [0.83, 7.9, 0.37], [0.19, 2.39, 5.68], [1.33, 2.24, 0.79], [8.87, 0.22, 4.44], [0.25, 5.01, 7.38], [4.94, 4.79, 0.7], [4.13, 1.96, 5.52], [10.18, 7.95, 6.58], [2.45, 8.65, 8.17], [5.83, 5.26, 7.96], [5.9, 9.19, 10.33], [8.55, 3.18, 3.48], [8.91, 9.7, 9.28], [9.27, 2.3, 8.46], [7.42, 5.22, 10.12], [1.92, 5.32, 1.62], [4.21, 2.12, 2.43], [7.42, 7.86, 7.93], [8.61, 8.81, 1.69], [9.51, 5.92, 2.16], [2.43, 3.58, 3.7], [4.35, 9.59, 6.5]], "B": [[6.17, 7.73, 5.13], [3.05, 5.12, 7.64], [0.22, 8.51, 4.33], [3.53, 2.98, 8.1], [6.59, 3.43, 5.74], [0.38, 0.05, 7.33], [1.88, 8.79, 2.74]], "Ca": [[8.09, 5.71, 5.18], [6.48, 2.17, 10.13], [2.9, 6.72, 5.14]], "O": [[5.26, 8.73, 5.0], [9.98, 3.31, 7.07], [5.1, 0.31, 10.29], [7.22, 3.56, 4.56], [0.63, 6.56, 1.53], [5.9, 2.22, 6.06], [6.47, 6.9, 4.09], [7.13, 6.3, 8.69], [2.49, 2.63, 2.18], [7.58, 0.29, 5.54], [9.3, 4.75, 3.42], [6.91, 8.71, 1.3], [5.79, 4.44, 9.56], [7.67, 1.63, 7.92], [9.98, 0.47, 8.37], [3.04, 4.14, 8.66], [0.15, 5.24, 9.08], [3.46, 5.81, 0.85], [8.16, 2.44, 1.94], [1.33, 3.34, 4.92], [3.29, 2.7, 6.82], [1.93, 5.48, 6.96], [8.5, 7.29, 2.55], [8.39, 0.6, 0.1], [0.07, 2.63, 9.76], [0.16, 1.25, 1.64], [0.82, 7.59, 5.08], [9.04, 8.49, 7.82], [9.42, 1.92, 4.41], [8.95, 5.25, 0.65], [3.42, 8.16, 6.82], [0.92, 9.18, 7.33], [8.64, 10.34, 2.66], [9.57, 9.1, 4.99], [0.52, 8.86, 3.03], [4.74, 7.97, 2.39], [2.22, 8.56, 1.41], [6.35, 5.82, 1.18], [6.78, 7.47, 6.34], [9.7, 6.24, 6.61], [2.43, 5.26, 3.28], [5.07, 3.19, 1.34], [4.72, 0.5, 2.66], [1.83, 7.7, 9.44], [4.06, 2.93, 4.09], [4.34, 2.17, 8.87], [4.27, 5.61, 7.28], [5.72, 10.32, 7.3], [0.59, 0.81, 6.26], [4.67, 8.04, 9.99], [2.48, 1.18, 10.4], [6.64, 4.43, 6.64], [3.87, 0.29, 5.25], [8.39, 3.69, 9.46], [9.7, 8.75, 0.26], [3.27, 10.2, 8.32], [7.19, 9.12, 9.15], [2.75, 8.85, 3.74], [0.82, 4.08, 0.97]], "Si": [[6.79, 0.92, 6.76], [9.01, 1.13, 1.51], [10.0, 4.21, 10.16], [3.73, 0.77, 9.52]]}}, "density": {"method": "The volume that VASP's r²SCAN+rVV10 gave after the learned potential's quench.", "known_error": "It was 4% from the measured density (root mean square) in 45 oxide glasses and dense films.", "g_per_cm3": 2.82}, "thermal_conductivity": {"method": "Calculated by the harmonic theory of Allen and Feldman, in r²SCAN+rVV10 without spin, by our plane-wave PAW DFT code. That relaxed the cell's atoms again at its volume, to 0.003 eV/Å, and found its force constants by perturbation theory, at 500 eV and Γ. They were interpolated to 4×4×4 wavevectors, with the long-ranged forces of the Born charges. A mode's diffusivity sums its couplings to the others by the heat flux, and we gave that sum's delta function a Gaussian's standard deviation of 1.6 meV, which is four spacings of the lower half of the modes. The modes have Bose–Einstein statistics, and the structure is frozen at every temperature. Anharmonicity, the long free paths of sound waves, any electrons' heat and a film's interfaces are left out.", "known_error": "It usually reads low, and it failed its check on films. For about 55 bulk oxide glasses at room temperature, it gave a median 0.8 of the measured value, and 0.65 to 1.1 for eight in ten. About a quarter of those were measured as diffusivities, which we multiplied by our own heat capacities. For 19 oxide and nitride films the median was 0.8 too, but that range was 0.5 to 1.6, and it predicted the changes between one laboratory's films no better than assuming none. In–Zn and In–Ga–Zn oxides read 0.45 to 0.75, and no oxide of Hf or Zr could be checked. Other temperatures are nearly unchecked, and the cold values can be much lower still, as Si₃N₄'s was at 100 K.", "at_300_k_w_per_m_k": 1.14, "along_x_y_and_z_at_300_k_w_per_m_k": [1.13, 1.12, 1.16], "by_temperature_w_per_m_k": {"100 K": 0.502, "150 K": 0.742, "200 K": 0.917, "250 K": 1.04, "300 K": 1.14, "400 K": 1.25, "500 K": 1.32, "600 K": 1.37}}, "dielectric_response": {"method": "Perturbation theory in r²SCAN+rVV10 by our DFT code, on a shifted 2×2×2 mesh, with the ions' part from the harmonic modes at Γ. One soft mode can dominate that part in a cell.", "known_error": "These weren't themselves checked against measurements. In 356 oxide cells both constants were a median 2% above those of a method in VASP, whose static constant erred by about 25% against measured oxides. That one was 1.6 to 1.8 times too high for five of nine films with much La or Zr, and only 0.4 to 0.6 of the four highest measured constants, those of Nb₂O₅, SrTa₂O₆, LaLuO₃ and a bismuth borate.", "electronic_dielectric_constant": 2.64, "static_dielectric_constant": 7.61, "mean_born_charges_e": {"Al": 2.73, "B": 2.1, "Ca": 2.39, "O": -1.74, "Si": 3.12}}, "run_times": ["r²SCAN+rVV10 relaxation, perturbation theory with a field and Allen–Feldman sums in our DFT code (98 atoms): 409 s on 16 vCPUs (AMD EPYC)."]}